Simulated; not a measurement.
{"formula": "Sc5HfZn4", "space_group": "P4/mmm", "property": "relaxed structure and formation energy", "method": {"name": "r²SCAN", "program": "dft", "known_error": "On alloys and other crystals with few anions or none in our tests, it missed measured formation enthalpies by 0.05 eV per atom and volumes by 1.5% on average. Its competing phases and elements may have used any of our builds. Put on one zero, their energies agreed within 0.13 meV per atom in nine of ten, but about one magnetic run in fifty ended in another state."}, "notes": ["A learned potential took the relaxation's first steps, and DFT finished it. No distortion of lower symmetry was looked for, except any that an order of spins or orbitals brings, so the crystal may be unstable against one.", "The values with spin–orbit coupling rest on a further run, with no atom moved. All the others leave it out.", "The hull is built from a list of measured and predicted phases of these elements, in the same method. Most of those were relaxed by a learned potential and then loosely by DFT, which in a few left the potential's cell as it was.", "In our tests the cohesive energies of 22 transition metals missed by 0.4 eV per atom on average, and a compound carries its elements' errors in proportion.", "The states at the Fermi level are averaged over about 0.1 eV.", "A label such as Sc1 counts that element's sites, in the structure's order.", "The formation energy is relative to hcp Sc (ferromagnetic in r²SCAN, unlike the real metal; the moments lower that metal by about 40 meV per Sc atom), hcp Hf and hcp Zn.", "Our list of phases has no other structure of this formula, so none was compared."], "values": {"formation_energy_eV_per_atom": -0.307, "energy_above_hull_meV_per_atom": 27, "cohesive_energy_eV_per_atom": 3.55, "band_gap_eV": 0.0, "states_at_fermi_level_per_eV_per_atom": 0.82, "unenhanced_sommerfeld_coefficient_mJ_per_K2_per_mol_of_atoms": 1.93, "density_g_per_cm3": 5.68, "volume_Å3_per_atom": 19.45, "magnetic_order": "none", "formation_energy_with_spin_orbit_eV_per_atom": -0.308, "band_gap_with_spin_orbit_eV": 0.0, "states_at_fermi_level_with_spin_orbit_per_eV_per_atom": 0.82, "dimensions_of_bonding": 3, "is_polar": false, "nearest_neighbours_Å": {"Sc–Zn": 2.87, "Sc–Hf": 3.19}, "neighbours": {"Sc1": "8 Zn at 2.88 Å and 6 Sc (4 at 3.28 and 2 at 3.38 Å)", "Sc2": "8 Zn (4 at 2.87 and 4 at 2.88 Å) and 6 Sc (4 at 3.28, 1 at 3.38 and 1 at 3.45 Å)", "Sc3": "4 Zn at 2.90 Å, 4 Hf at 3.19 Å and 5 Sc (4 at 3.28 and 1 at 3.45 Å)", "Hf": "8 Sc at 3.19 Å and 4 Hf at 3.28 Å [cuboctahedron]", "Zn1": "8 Sc (4 at 2.87 and 4 at 2.88 Å) and 4 Zn at 3.28 Å", "Zn2": "8 Sc (4 at 2.88 and 4 at 2.90 Å) and 4 Zn at 3.28 Å"}, "shortest_distances_of_other_pairs_Å": {"Hf–Zn": 3.93}, "lowest_mixture_of_other_formulas": [{"formula": "ScZn", "space_group": "Pm-3m", "share_of_atoms": 0.6, "formation_energy_eV_per_atom": -0.407, "structure_is_from": "the Materials Project"}, {"formula": "Sc2Zn", "space_group": "Pnma", "share_of_atoms": 0.3, "formation_energy_eV_per_atom": -0.295, "structure_is_from": "OQMD"}, {"formula": "Hf", "share_of_atoms": 0.1}], "energy_above_that_mixture_meV_per_atom": 27}, "structure": {"cell": {"a": 3.283, "c": 18.052}, "sites": [["Sc", "1a", 0, 0, 0], ["Sc", "2g", 0, 0, 0.1875], ["Sc", "2g", 0, 0, 0.3788], ["Hf", "1d", 0.5, 0.5, 0.5], ["Zn", "2h", 0.5, 0.5, 0.0943], ["Zn", "2h", 0.5, 0.5, 0.282]], "relaxed_in": "r²SCAN", "before_relaxation": {"source": "a calculated one from the Alexandria database", "space_group": "P4/mmm", "cell": {"a": 3.281, "c": 18.305}, "sites": [["Sc", "1a", 0, 0, 0], ["Sc", "2g", 0, 0, 0.187], ["Sc", "2g", 0, 0, 0.3816], ["Hf", "1d", 0.5, 0.5, 0.5], ["Zn", "2h", 0.5, 0.5, 0.0942], ["Zn", "2h", 0.5, 0.5, 0.2827]]}}, "notes_on_the_results": {"notes": ["No lower state came from starting with parallel or opposed spins."]}, "run_times": {"relaxation_and_ground_state": ["The learned potential PET-MAD, first guess at the structure, which DFT may not use (10 atoms): 79 s on 4 vCPUs (AMD EPYC).", "r²SCAN single point, 11 runs: from 10 s (10 atoms, 256 k-points, light settings) to 25 s (10 atoms, 50 k-points, spin-polarised) on 4 vCPUs (AMD EPYC), summing to 3.3 min.", "r²SCAN single point, 2 runs (20 atoms, spin-polarised, light settings): 13 s (128 k-points) and 17 s (100 k-points) on 16 vCPUs (AMD EPYC).", "r²SCAN relaxation (10 atoms, 256 k-points, 4 steps): 10 s on 16 vCPUs (AMD EPYC).", "r²SCAN single point with band energies (10 atoms, 288 k-points, bands at 141 k-points): 13 s on 16 vCPUs (AMD EPYC).", "r²SCAN single point with density of states (10 atoms, 98 k-points, 784-point k-mesh for the density of states): 24 s on 4 vCPUs (AMD EPYC).", "r²SCAN+SOC single point with density of states (10 atoms, 98 k-points, 784-point k-mesh for the density of states): 21 s on 16 vCPUs (AMD EPYC).", "Together these used 40 vCPU-minutes."]}}